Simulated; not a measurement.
{"title": "Infrared bands before and after a step. Si₂H₆(g) → SiH₃* + SiH₃*, at neighbouring atoms of two dimers in one row (bare Si and bare Ge) on otherwise H-covered Si(001)-2×1", "sort": "dissociative adsorption", "process": "epitaxy on Si from the vapour, or its doping, pretreatment or contamination", "equation": "Si₂H₆(g) → SiH₃* + SiH₃*", "surface": "H-covered Si(001)-2×1: rows of dimers, eight to a cell. Each dangling bond bears H, except at the reacting site. The site is neighbouring atoms of two dimers in one row (Si and Ge), which are bare. What it costs to uncover a site isn't counted. In the equation, * marks a group on the surface.", "molecules": ["disilane"], "series": [{"series": "dissociative adsorption, as the site changes (reaction: Si₂H₆(g) → SiH₃* + SiH₃*; crystal: Si; face: (001)-2×1; cover of the other sites: H; site's atoms: Si and Ge)", "what_changes": "the site", "here": "at neighbouring atoms of two dimers in one row (bare Si and bare Ge)"}, {"series": "dissociative adsorption, as the reaction changes (crystal: Si; face: (001)-2×1; cover of the other sites: H; at neighbouring atoms of two dimers in one row (bare Si and bare Ge))", "what_changes": "the reaction", "here": "Si₂H₆(g) → SiH₃* + SiH₃*"}, {"series": "dissociative adsorption, as the site's atoms change (reaction: Si₂H₆(g) → SiH₃* + SiH₃*; crystal: Si; face: (001)-2×1; cover of the other sites: H; site: neighbouring atoms of two dimers in one row)", "what_changes": "the site's atoms", "here": "at neighbouring atoms of two dimers in one row (bare Si and bare Ge)"}], "method": {"structures": "The slab has 7 atomic layers, and was built at the bulk's r²SCAN+rVV10 lattice constants. Its lowest two layers are held, as is the underside's ending of H. The top's reconstruction and cover were chosen, and weren't tested against others. A learned potential (or in a few steps a rule) proposed the step's product, and r²SCAN+rVV10 in our DFT code relaxed it and the surface before the step. Lower forms may exist. The periodic cell is 15.37 by 15.37 Å at 90°, with about 10 Å of vacuum along z. For this record each method relaxed all but the 64 held atoms again, in that same cell, by our quasi-Newton optimiser on VASP's forces, to 0.015 eV/Å unless a doubt says otherwise.", "dft": "Plane-wave PAW DFT in VASP 6.6.1, with a cutoff of 520 eV, the single k-point (0.25, 0.25), Gaussian smearing of 0.02 eV, a dipole correction, and no spin unless a note says so. A value is r²SCAN+rVV10's unless it names another method.", "vibrations": "Each method's force constants are from central differences of its forces, at ±0.03 Å, or ±0.015 Å for an H on C, N, O, F or another H. Only the atoms whose positions are listed move: the added and the reacting groups, some other groups whose bond to H the step stretches, shortens or turns, and some of the atoms that hold them. The others are held in place, and atoms that a translation of the slab relates share their constants.", "bands": "A band gathers nearby modes with one assignment, and gives their summed intensity and their mean wavenumber, weighted by the intensities of r²SCAN+rVV10's modes. Another method's modes, and those with every moving H replaced by D, are matched by overlap, and left out where that is poor. Modes under 300 cm⁻¹ aren't given, nor the slab's own, nor most that are dark because like groups move out of phase. A band's coupling is the kinetic energy that the held neighbours would have as free masses, as a share of its own. It's stated from 4%, where the band is less sure, and the band is left out from 8%, or from 30% for a ligand's own motion. Some that are given still lie among the slab's own phonons, and would mix with them.", "assignments": "Our code makes the assignments, by each bond's share of the potential energy and the bends' kinetic energies. Shares are rough for bends, and for bonds in a ring or a bridge, so a name with a share under half is unsure too. “On” lists a group's bonded neighbours, and a dash says nothing of a bond's order. Symmetric and antisymmetric compare a bridge's bonds to like atoms, and otherwise the like bonds of the atom that is named first. A force constant is the Cartesian one between the bond's two atoms, along the bond, and not a valence one.", "intensities": "An intensity is the usual double-harmonic one, per mole of cells, for only the named directions of the field. The normal one is from the slope of the whole cell's dipole, so it includes the slab's screening, and is that for a field in the vacuum. That slope is found from the forces in fields of ±0.1 V/Å. The in-plane one sums both directions, from PBEsol's Born charges by perturbation theory, with no dipole correction. These are rough on so few k-points, and what their sum misses zero by is taken off the slab's own heavy atoms. ", "anharmonicity": "“With anharmonicity” is an estimate for stretches of H, which takes each bond as a Morse oscillator whose exponent is from DFT's forces at ±0.06 Å, with one exponent for all of a carbon's H. It's rough for hydrogen-bonded groups."}, "known_errors": ["Against 31 measured bands of groups on semiconductors, r²SCAN+rVV10's wavenumbers (with anharmonicity for stretches of H, and otherwise harmonic) are a median 0.6% off, or 12 cm⁻¹, with 12 too high. 30 are within 6%, and the worst is 7% off. Of 23 differences of 20 cm⁻¹ or more between like bands, 23 have the right sign, and their median error is 30%. That passed our marks, which were a median of 2.5%, nine in ten within 6%, four signs in five, and differences to 50%.", "Intensities weren't checked on surfaces. In 21 measured bands of 8 small gases, r²SCAN+rVV10's are a median 18% off, and lie between 0.7 and 1.6 times the measured ones, which are themselves unsure by 10 to 20%.", "On 10 structures, letting one more shell of atoms move moved the bands above 1200 cm⁻¹ by a median of under 0.1% (at most 0.9%), and moved or split the lower ones by a median 0.7% (at most 7.4%). The former's intensities of over 10 km/mol changed by a median of under 1% (at most 87%).", "On 10 structures, a cutoff of 800 eV with finer grids (or on a metal a finer k-mesh and semicore shells) moved the bands above 1200 cm⁻¹ by a median 0.4% (at most 0.9%), and moved or split the lower ones by a median 0.2% (at most 2.1%). The former's intensities of over 10 km/mol changed by a median 3% (at most 25%).", "Wavenumbers are unscaled, and are for this one structure at rest, with its periodic images moving in phase. Overtones, Fermi resonances, line widths, temperature, other conformers and sites, and coupling to groups that are held are all left out."], "after_the_step": {"moving_atoms": "GeSi₃H₆", "modes_given": "18 of 30", "bands": [{"assignment": "antisymmetric Si–H stretch of SiH₃ on Ge", "at": "Si159", "modes": 2, "harmonic_per_cm": {"r²SCAN+rVV10": 2218, "rev-vdW-DF2": 2149, "PBEsol": 2151}, "range_per_cm": [2215, 2220], "with_anharmonicity_per_cm": 2141, "harmonic_with_D_per_cm": 1603, "bond_Å": {"r²SCAN+rVV10": 1.485, "rev-vdW-DF2": 1.496, "PBEsol": 1.499}, "force_constant_eV_per_Å2": 16.7}, {"assignment": "antisymmetric Si–H stretch of SiH₃ on Si", "at": "Si160", "modes": 1, "harmonic_per_cm": {"r²SCAN+rVV10": 2210, "rev-vdW-DF2": 2142, "PBEsol": 2150}, "with_anharmonicity_per_cm": 2133, "harmonic_with_D_per_cm": 1597, "bond_Å": {"r²SCAN+rVV10": 1.485, "rev-vdW-DF2": 1.497, "PBEsol": 1.499}, "force_constant_eV_per_Å2": 16.6}, {"assignment": "symmetric Si–H stretch of SiH₃ on Si", "at": "Si160", "modes": 1, "harmonic_per_cm": {"r²SCAN+rVV10": 2190, "rev-vdW-DF2": 2119, "PBEsol": 2128}, "with_anharmonicity_per_cm": 2113, "harmonic_with_D_per_cm": 1559, "bond_Å": {"r²SCAN+rVV10": 1.487, "rev-vdW-DF2": 1.498, "PBEsol": 1.5}, "force_constant_eV_per_Å2": 16.4}, {"assignment": "antisymmetric deformation of SiH₃ on Si", "at": "Si160", "share_percent": 74, "mixed_with": "antisymmetric deformation of SiH₃ on Ge (26%)", "modes": 2, "harmonic_per_cm": {"r²SCAN+rVV10": 940, "rev-vdW-DF2": 909, "PBEsol": 891}, "harmonic_with_D_per_cm": 673}, {"assignment": "antisymmetric deformation of SiH₃ on Ge", "at": "Si159", "share_percent": 74, "mixed_with": "antisymmetric deformation of SiH₃ on Si (25%)", "modes": 2, "harmonic_per_cm": {"r²SCAN+rVV10": 933, "rev-vdW-DF2": 901, "PBEsol": 879}, "range_per_cm": [929, 943], "harmonic_with_D_per_cm": 668, "normal_intensity_km_per_mol": {"r²SCAN+rVV10": 1.0, "rev-vdW-DF2": 1.7, "PBEsol": 0.4}}, {"assignment": "umbrella of SiH₃ on Si", "at": "Si160", "share_percent": 72, "mixed_with": "umbrella of SiH₃ on Ge (28%)", "modes": 1, "harmonic_per_cm": {"r²SCAN+rVV10": 868, "rev-vdW-DF2": 840, "PBEsol": 812}, "harmonic_with_D_per_cm": 643}, {"assignment": "umbrella of SiH₃ on Ge", "at": "Si159", "share_percent": 72, "mixed_with": "umbrella of SiH₃ on Si (28%)", "modes": 1, "harmonic_per_cm": {"r²SCAN+rVV10": 848, "rev-vdW-DF2": 819, "PBEsol": 793}, "harmonic_with_D_per_cm": 629}, {"assignment": "rock of SiH₃ on Si", "at": "Si160", "share_percent": 79, "modes": 2, "harmonic_per_cm": {"r²SCAN+rVV10": 520, "rev-vdW-DF2": 501, "PBEsol": 488}, "range_per_cm": [515, 527], "harmonic_with_D_per_cm": 407, "normal_intensity_km_per_mol": {"r²SCAN+rVV10": 2.0, "rev-vdW-DF2": 1.9, "PBEsol": 1.2}}, {"assignment": "rock of SiH₃ on Ge", "at": "Si159", "modes": 2, "harmonic_per_cm": {"r²SCAN+rVV10": 509, "rev-vdW-DF2": 487, "PBEsol": 476}, "harmonic_with_D_per_cm": 381, "normal_intensity_km_per_mol": {"r²SCAN+rVV10": 0.1, "rev-vdW-DF2": 0.2, "PBEsol": 0.2}}, {"assignment": "Si–Si stretch of SiH₃ on Si", "at": "Si160", "share_percent": 79, "mixed_with": "motion of the slab's own bonds (21%)", "coupling_percent": 5, "modes": 1, "harmonic_per_cm": {"r²SCAN+rVV10": 463, "rev-vdW-DF2": 448, "PBEsol": 453}, "harmonic_with_D_per_cm": 453, "normal_intensity_km_per_mol": {"r²SCAN+rVV10": 0.1, "rev-vdW-DF2": 0.1, "PBEsol": 0.2}, "bond_Å": {"r²SCAN+rVV10": 2.348, "rev-vdW-DF2": 2.359, "PBEsol": 2.347}, "force_constant_eV_per_Å2": 8.7}, {"assignment": "Ge–Si stretch of SiH₃ on Ge", "at": "Si159", "coupling_percent": 6, "modes": 1, "harmonic_per_cm": {"r²SCAN+rVV10": 349, "rev-vdW-DF2": 335, "PBEsol": 341}, "harmonic_with_D_per_cm": 337, "normal_intensity_km_per_mol": {"r²SCAN+rVV10": 0.0, "rev-vdW-DF2": 0.0, "PBEsol": 0.0}, "in_plane_intensity_km_per_mol": {"PBEsol": 0.5}, "bond_Å": {"r²SCAN+rVV10": 2.373, "rev-vdW-DF2": 2.389, "PBEsol": 2.375}, "force_constant_eV_per_Å2": 8.5}], "positions_Å": "Si11 8.38 7.67 13.74; Ge15 8.39 11.53 13.79; Si159 7.71 11.65 16.06; Si160 7.29 7.57 15.82; H161 6.40 8.74 15.98; H162 6.45 6.34 15.86; H163 8.24 7.53 16.96; H164 8.19 12.95 16.61; H165 6.24 11.59 16.20; H166 8.33 10.55 16.83"}, "difference_spectrum": {"about": "r²SCAN+rVV10's harmonic spectrum of the moving groups alone, after the step less before, for a field along the normal, with Gaussian lines 20 cm⁻¹ wide at half height. These are its largest peaks above 1010 cm⁻¹ that come from the bands given, each as the km/mol of one line of the same height. A band that only shifts makes a loss beside a gain, though one of the two can be too low or too weak to be listed. Gases aren't included. Nor are any groups that were held, whose intensities can change by as much or more, as an adsorbate screens or turns them.", "peaks": [{"per_cm": 2202, "mostly": "symmetric Si–H stretch of SiH₃ on Ge"}]}, "notes": ["No bands were calculated before the step, where the reacting site has only bare atoms."], "run_times": ["r²SCAN+rVV10 relaxation in VASP, after a rough warm-up in PBEsol (166 atoms): 847 s on 32 vCPUs (AMD EPYC).", "r²SCAN+rVV10 force constants and dipole derivatives by finite differences in VASP, after a rough warm-up in PBEsol, 3 runs (166 atoms): 8,528 to 11,141 s each on 32 vCPUs (AMD EPYC, Intel Xeon).", "r²SCAN+rVV10 forces in two fields along the normal in VASP, after a rough warm-up in PBEsol (166 atoms): 1,075 s on 32 vCPUs (AMD EPYC).", "rev-vdW-DF2 relaxation in VASP, after a rough warm-up in PBEsol (166 atoms): 1,814 s on 16 vCPUs (AMD EPYC).", "rev-vdW-DF2 force constants and dipole derivatives by finite differences in VASP, after a rough warm-up in PBEsol, 2 runs (166 atoms): 8,643 to 16,314 s each on 16 vCPUs (Intel Xeon).", "rev-vdW-DF2 forces in two fields along the normal in VASP, after a rough warm-up in PBEsol (166 atoms): 1,810 s on 16 vCPUs (Intel Xeon).", "PBEsol relaxation in VASP, after a rough warm-up in PBEsol (166 atoms): 2,797 s on 16 vCPUs (AMD EPYC).", "PBEsol force constants and dipole derivatives by finite differences in VASP, after a rough warm-up in PBEsol, 2 runs (166 atoms): 6,473 to 8,262 s each on 16 vCPUs (AMD EPYC).", "PBEsol Born charges by perturbation theory in VASP, after a rough warm-up in PBEsol (166 atoms): 4,762 s on 16 vCPUs (AMD EPYC).", "PBEsol forces in two fields along the normal in VASP, after a rough warm-up in PBEsol (166 atoms): 966 s on 16 vCPUs (AMD EPYC)."]}